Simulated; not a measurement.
{"formula": "La2Ag3Ga", "space_group": "Pmm2", "property": "surface energy and work function", "of": {"face": "(0 0 1)", "terminations": ["La, with Ga at 1.39 Å beneath it as cut", "Ag, with Ag at 1.51 Å and La at 2.89 Å beneath it as cut"]}, "method": {"name": "r²SCAN on a slab", "program": "dft", "known_error": "In our r²SCAN tests, work functions were 0.2 eV too low on average and up to 0.7 (37 faces of 16 crystals), and five elements' mean surface energies within 21% of measurement; compounds' are untested."}, "notes": ["The surface stress is rough: in our test on one face of a metal, it went from 0.8 to 1.9 N/m with the mesh and the thickness.", "The cut breaks 34.3 La–Ag (3.28 to 3.40 Å) and 5.7 Ag–Ga (2.72 Å) bonds per nm², for the two new faces together.", "The slab's two sides differ, so its energy and stress are their means, and any pair of numbers is in the order of the terminations.", "The slab is bare and stoichiometric. A learned potential (PET-OMat) chose its cut and starting positions, from which r²SCAN relaxed it, with its middle held. A reconstruction may have been missed, and no other thickness was tried."], "values": {"mean_surface_energy_J_per_m2": 1.06, "work_function_eV": [2.28, 3.79], "mean_tensile_surface_stress_averaged_over_directions_N_per_m": 0.3, "outer_atoms_move_out_from_slab_middle_A": [{"La": -0.23}, {"Ag": -0.18}]}, "structure": {"cell": {"a": 3.733, "b": 4.691, "c": 8.334}, "sites": [["La", "1a", 0, 0, 0], ["La", "1b", 0, 0.5, 0.4938], ["Ag", "1c", 0.5, 0, 0.3229], ["Ag", "1c", 0.5, 0, 0.659], ["Ag", "1d", 0.5, 0.5, 0.8402], ["Ga", "1d", 0.5, 0.5, 0.1669]], "relaxed_in": "r²SCAN", "starting_structure": "a calculated one from the Alexandria database", "slab": {"atoms": 12, "thickness_A": 16.7, "surface_cell": {"a": 3.73, "b": 4.69, "gamma": 90.0}}}, "ground_state": {"method": "r²SCAN", "program": "dft", "energy_above_hull_meV_per_atom": 23, "magnetic_order": "none"}, "notes_on_the_results": {"notes": ["Another cut of this face gives 1.08 J/m², as the mean of its two sides."]}, "run_times": {"this_property": ["The learned potential PET-OMat, first guess at the structure, which DFT may not use (6 atoms): 8 s on 4 vCPUs (Intel Xeon).", "The learned potential PET-OMat, screening and relaxations of candidate slabs, 3 runs (at most 112 atoms): from 40 s (1 face) to 2.7 min (12 faces) on 16 vCPUs, summing to 4.0 min.", "r²SCAN relaxation in a fixed cell, 5 runs (cell with vacuum): from 26 s (18 atoms, 50 k-points, 4 steps) to 2.2 min (30 atoms, 28 k-points, 6 steps) on 16 vCPUs, summing to 6.1 min.", "r²SCAN single point, 9 runs: from 15 s (6 atoms, 1,440 k-points) to 1.9 min (36 atoms, 60 k-points, cell with vacuum) on 16 vCPUs, summing to 6.4 min.", "Together these used 4.4 vCPU-hours.", "These runs were for 5 cuts of its faces together."]}}